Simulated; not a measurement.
{"formula": "Li2LaPrO2Se2", "space_group": "P4mm", "property": "effective masses", "method": {"name": "r²SCAN without spin–orbit coupling or phonons, as the bare bands' conductivity masses, averaged over each edge's carriers at 300 K", "program": "Our DFT code and BoltzTraP2 26.3.1", "known_error": "We have no test with 4f electrons in the core, and in our tests against HSE06 with spin–orbit coupling, r²SCAN's mean masses were 8% off for the electrons of 12 semiconductors and 13% off for the holes of nine, which were mostly too light."}, "notes": ["A carrier's mass is the harmonic mean over directions.", "The distance to the next band is the least at one k-point, among the states within 0.1 eV of the edge.", "Real 4f levels, which are left out, can lie within the gap, and then take the place of a band edge.", "The remaining notes are on the crystal's structure and ground state.", "Pr is calculated as trivalent, with its 4f electrons held in the core, so their moment and levels are left out. Its PAW file is pslibrary's, regenerated with an added f projector that was set by agreement with VASP.", "Pr's filled 4f level can really lie above the anions' bands, and narrow the gap greatly.", "The gap in r²SCAN is usually too narrow, unless a real 4f level lies inside it."], "structure": {"cell": {"a": 4.075, "c": 9.077}, "sites": [["Li", "2c", 0.5, 0, 0], ["La", "1a", 0, 0, 0.368], ["Pr", "1b", 0.5, 0.5, 0.6344], ["O", "2c", 0.5, 0, 0.5014], ["Se", "1a", 0, 0, 0.8286], ["Se", "1b", 0.5, 0.5, 0.1687]], "relaxed_in": "r²SCAN", "starting_structure": "a calculated one from the Open Quantum Materials Database"}, "values": {"electron_mass_mₑ": 0.53, "electron_masses_by_direction_mₑ": {"in the ab plane": 0.4, "along c": 1.5}, "electron_density_of_states_mass_mₑ": 0.63, "effective_density_of_conduction_states_at_300_K_per_cm3": 1.2e+19, "conduction_bottom_at": "Γ", "distance_to_the_next_conduction_band_eV": 0.44, "hole_mass_mₑ": 0.89, "hole_masses_by_direction_mₑ": {"in the ab plane": 0.72, "along c": 1.7}, "hole_density_of_states_mass_mₑ": 2.7, "effective_density_of_valence_states_at_300_K_per_cm3": 1.1e+20, "valence_top_at": "Γ", "distance_to_the_next_valence_band_eV": 0.0}, "ground_state": {"method": "r²SCAN", "program": "our DFT code", "energy_above_hull_meV_per_atom": 0, "magnetic_order_without_4f_moments": "none"}, "notes_on_the_results": {"notes": ["Two bands meet at the valence top, to within 5 meV."]}, "run_times": {"this_property": ["Our DFT code, r²SCAN single point with band energies, 2 runs (8 atoms, 64 k-points): 14 s (bands at 50 k-points) and 49 s (bands at 191 k-points) on 4 vCPUs (Intel Xeon).", "Our DFT code, r²SCAN single point with band energies, 4 runs (8 atoms, 64 k-points): from 9 s (bands at 320 k-points) to 16 s (bands at 250 k-points) on 16 vCPUs (Intel Xeon), summing to 51 s.", "BoltzTraP2, band interpolation and Boltzmann transport (8 atoms, 5 bands, 707 irreducible k-points): 37 s on 4 vCPUs (AMD EPYC).", "Together these used 20 vCPU-minutes."]}}